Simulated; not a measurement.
{"formula": "TiCr2", "space_group": "P6_3/mmc", "property": "the elastic constants, and the bulk, shear and Young's moduli", "method": {"name": "small strains, starting from the crystal as relaxed in AM05", "program": "VASP 6.6.1", "run_in": "AM05", "as_run": ["VASP strained the relaxed crystal, in AM05."], "in_general": "The cell is strained slightly along each independent direction, its atoms are relaxed, and the elastic constants are read from the stresses, in the ground state's own method and magnetic order. The moduli are Hill's means for a dense polycrystal at 0 K. They say how a perfect crystal gives at first, and nothing of when it yields or breaks. Our DFT code, VASP or ABINIT gives the forces and stresses, and our own scripts fit the constants to them. Outside our DFT code they also relax the atoms, and they correct VASP's stress for its cutoff."}, "notes": ["VASP strained the relaxed crystal, in AM05."], "values": {"bulk_modulus_in_GPa": 213, "shear_modulus_in_GPa": 77, "Young's_modulus_in_GPa": 207}, "structure": {"cell": {"a": 4.82, "c": 7.738}, "sites": [["Ti", "4f", "1/3", "2/3", 0.0605], ["Cr", "2a", 0, 0, 0], ["Cr", "6h", 0.8302, 0.6604, 0.25]], "relaxed_in": "AM05", "starting_structure": "a measured one from the Crystallography Open Database"}, "notes_on_the_results": {"notes": ["Elastic constants in GPa (atoms relaxed under strains of about 2%, x along a and y in the plane of a and b): C₁₁ = 339, C₁₂ = 150, C₁₃ = 158, C₃₃ = 313, C₄₄ = 62.1.", "A polycrystal, by Hill's mean: bulk modulus 213 GPa, shear modulus 77.4 GPa, Young's modulus 207 GPa, Poisson's ratio 0.34."]}, "run_times": {"this_calculation": ["The learned potential PET-OMat, finite-difference Hessian to precondition DFT's relaxation, 4 runs (12 atoms): 9 to 10 s each on 4 vCPUs (AMD EPYC), summing to 37 s.", "VASP, AM05 relaxation in a fixed cell for the elastic constants, 4 runs (12 atoms, 1,152 k-points, 2 steps): 7.2 to 54 min each on 16 vCPUs, summing to 1.9 h.", "Together these used 30 vCPU-hours."]}}